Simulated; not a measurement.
{"material": "amorphous Al₂Ba₂O₅ on monolayer MoS₂", "family": "amorphous insulators on monolayer channels", "design": {"channel": "MoS2", "host": "Al", "guest": "Ba", "share": 0.5, "nitrogen": 0}, "what": "one periodic stack of amorphous Al₂Ba₂O₅ and monolayer MoS₂, with two interfaces", "formula": "Al26Ba26Mo12H8O69S24", "method": "A stack is periodic, with one perfect trigonal prismatic sheet of 12 formula units between the two faces of a film of the insulator. The film was melted and quenched alone by the learned potential PET-MAD, with every mass set to 25 u, and four hydrogens on each face, which extra anions balance (two H₂O in an oxide). Restraints kept it within 21 Å, the anions apart, and each hydrogen on an anion near its face. That potential, with D3's dispersion, laid the sheet on the film and set the stack's height. Then r²SCAN+rVV10 relaxed its atoms for up to about eight steps at Γ, and r²SCAN at one other k-point lined up the sheet and the film's middle by the potentials at their atoms. The insulator's edges are medians over 6 cells of the glass alone, which PET-MAD quenched and r²SCAN relaxed. They are from PBE0 with 1/ε∞ of exact exchange, in one snapshot of PET-MAD's zero-point and 300 K vibrations. The sheet is cut from the 2H crystal, as r²SCAN+rVV10 relaxes that. Its edges are the free sheet's in HSE06, each moved as spin–orbit coupling moves r²SCAN's. The code is our DFT code, but for the crystal, the spin–orbit shifts and the glass's ε∞, which are VASP's.", "check_against_measurements": {"summary": "This method failed its check, against 20 barriers for holes by photoemission on MoS₂ and WS₂ of one or more layers. A change of insulator was 1.31 eV off (root mean square), where 0.5 was allowed and predicting no change gives 1.28. The values were 1.0 eV off, and the worst, one each of TiO₂ and ZnO, 2.5 eV. Three changes of channel on silica were 0.95 eV off, against 0.57. Six conduction edges by internal photoemission were from 0.4 eV too low to 1.4 eV too high. These figures are from before hydrogen was tethered to the anions in the melt. The channel's gap, which the barrier for electrons subtracts, is unchecked, as are the density, the permittivity and the bonds.", "properties": {}}, "caveats": ["The barriers rest on the dipoles of the film's faces, which the potential and the assumed amount of hydrogen set, and the standard errors leave that out. The potential feels no long-range field, and nothing keeps a film unpolarised. So a stack's barriers are for the film's middle, between faces whose own can differ by 2 eV. An insulator that is grown on a sheet may meet it quite differently, and its screening of the sheet's gap isn't included.", "A stack has a gap if r²SCAN gives it over 0.3 eV at its one k-point. The others are averaged in, and the mean is unsound if they are the majority.", "By our own rule, a cell is partly crystallised if its cations' strongest Bragg peak is over half a perfect crystal's. Glassy ones have 0.15 to 0.4 of it, and some lie between.", "The hybrid's gaps of these glasses can miss those of real films by about 2 eV either way. Silica's is 9.9 eV against a measured 8.9 (Afanas'ev and Stesmans, 2000).", "The quick quench leaves defects in some films, such as molecules of water, or silicon with under four anions."], "against_photoemission": "This very pair wasn't compared. In the check's Al₂O₃ on monolayer MoS₂, the insulator's conduction edge over the channel's valence edge is 0.31 eV above one group's measured value, and the barrier for holes is 0.61 eV below one group's measured value. In the check's Al₂O₃ on multilayer MoS₂, the barrier for holes is within 0.1 eV of the median of 2 series of measurements (whose values span 0.0 eV). In the check's Al₀.₅₇Hf₀.₄₃O₁.₇₂ on multilayer MoS₂, the barrier for holes is 0.18 eV below one group's measured value. In the check's Al₀.₇₁Hf₀.₂₉O₁.₆₅ on multilayer MoS₂, the barrier for holes is 0.25 eV below one group's measured value. This design may miss by another amount.", "this_stack": {"electron_barrier_ev": null, "hole_barrier_ev": null, "r2scan_gap_at_one_k_point_ev": 0.154}, "mean_of_all_stacks": {"electron_barrier_ev": null, "hole_barrier_ev": null, "percent_with_a_gap": 31.25}, "partly_crystallised": false, "strongest_bragg_peak_of_the_cations": 0.182, "closest_pair_across_without_hydrogen": {"atoms": "S–O", "angstrom": 3.0}, "hydrogens_on_no_anion": 0, "oxygens_with_two_or_more_hydrogens": 0, "quench_ps": 15.0, "structure_from_learned_potential": {"lattice_angstrom": [[11.0, 0.0, 0.0], [-5.5, 9.526, 0.0], [0.0, 0.0, 27.438]], "sites_fractional": [["Mo", 0.176, 0.6726, 0.0611], ["S", 0.8425, 0.34, 0.0048], ["S", 0.8441, 0.3398, 0.1182], ["Mo", 0.3439, 0.0064, 0.0615], ["S", 0.0087, 0.6715, 0.0048], ["S", 0.0101, 0.6728, 0.1182], ["Mo", 0.178, 0.1732, 0.0605], ["S", 0.8419, 0.8377, 0.0052], ["S", 0.8435, 0.8401, 0.1184], ["Mo", 0.3426, 0.5052, 0.0608], ["S", 0.0102, 0.1733, 0.0044], ["S", 0.0122, 0.1745, 0.1165], ["Mo", 0.5097, 0.8387, 0.0616], ["S", 0.1763, 0.5068, 0.0039], ["S", 0.1755, 0.5065, 0.1173], ["Mo", 0.5105, 0.3405, 0.0615], ["S", 0.1773, 0.0058, 0.0047], ["S", 0.1775, 0.0069, 0.1173], ["Mo", 0.6762, 0.6717, 0.0621], ["S", 0.3443, 0.3394, 0.0041], ["S", 0.3429, 0.3385, 0.1173], ["Mo", 0.8437, 0.0059, 0.0612], ["S", 0.5115, 0.6725, 0.0054], ["S", 0.5085, 0.6719, 0.118], ["Mo", 0.6777, 0.174, 0.0616], ["S", 0.3432, 0.8399, 0.0051], ["S", 0.3428, 0.8392, 0.1181], ["Mo", 0.8423, 0.5056, 0.0618], ["S", 0.5109, 0.1745, 0.0056], ["S", 0.5107, 0.1733, 0.1181], ["Mo", 0.0096, 0.8388, 0.0614], ["S", 0.677, 0.5065, 0.0055], ["S", 0.6763, 0.5059, 0.1188], ["Mo", 0.0098, 0.3406, 0.0607], ["S", 0.6768, 0.0065, 0.0051], ["S", 0.6772, 0.0069, 0.118], ["Al", 0.6507, 0.0553, 0.5903], ["Ba", 0.527, 0.7803, 0.5155], ["Al", 0.0562, 0.8218, 0.4699], ["O", 0.8656, 0.148, 0.3374], ["Ba", 0.9542, 0.1051, 0.5142], ["Al", 0.2344, 0.7498, 0.3203], ["O", 0.9953, 0.3752, 0.3865], ["O", 0.3018, 0.1773, 0.2969], ["O", 0.179, 0.5965, 0.5709], ["O", 0.3002, 0.8961, 0.6617], ["O", 0.6064, 0.6624, 0.4368], ["O", 0.5221, 0.9301, 0.8106], ["O", 0.0313, 0.6903, 0.5121], ["O", 0.4658, 0.1882, 0.83], ["O", 0.4927, 0.9705, 0.4359], ["O", 0.489, 0.3653, 0.4125], ["Ba", 0.7047, 0.9359, 0.6917], ["O", 0.5382, 0.688, 0.7297], ["O", 0.5914, 0.8237, 0.3232], ["Al", 0.9579, 0.3328, 0.3242], ["Ba", 0.8857, 0.5362, 0.3951], ["Ba", 0.8596, 0.4279, 0.5424], ["O", 0.8109, 0.0064, 0.7881], ["Ba", 0.5949, 0.4847, 0.2718], ["Ba", 0.9126, 0.1436, 0.2313], ["O", 0.677, 0.0844, 0.5262], ["Ba", 0.7356, 0.3856, 0.8324], ["O", 0.3079, 0.4741, 0.2181], ["Al", 0.687, 0.0656, 0.7959], ["O", 0.4036, 0.447, 0.6509], ["O", 0.8603, 0.8346, 0.6787], ["O", 0.5534, 0.1289, 0.6166], ["O", 0.6872, 0.1602, 0.7459], ["Ba", 0.047, 0.3463, 0.7554], ["Al", 0.201, 0.9933, 0.2892], ["O", 0.9883, 0.6061, 0.8426], ["Al", 0.6496, 0.1019, 0.4631], ["O", 0.3076, 0.6598, 0.2864], ["Al", 0.2977, 0.2972, 0.6866], ["Ba", 0.24, 0.4582, 0.4335], ["O", 0.7025, 0.5853, 0.3515], ["Al", 0.954, 0.5504, 0.2682], ["Al", 0.9274, 0.1938, 0.4], ["Al", 0.4259, 0.6825, 0.3348], ["O", 0.0379, 0.9096, 0.3182], ["Al", 0.1906, 0.5089, 0.2511], ["O", 0.7833, 0.1702, 0.8483], ["O", 0.0605, 0.1632, 0.4186], ["Ba", 0.6324, 0.7443, 0.8348], ["O", 0.3652, 0.178, 0.6825], ["O", 0.7597, 0.7788, 0.5272], ["Al", 0.8983, 0.0982, 0.8435], ["Ba", 0.0247, 0.9771, 0.7462], ["O", 0.3761, 0.5592, 0.8176], ["Al", 0.294, 0.0414, 0.5275], ["O", 0.3309, 0.7426, 0.3726], ["O", 0.1136, 0.2981, 0.5847], ["O", 0.1039, 0.2088, 0.6811], ["Ba", 0.8218, 0.8748, 0.3732], ["O", 0.8742, 0.7667, 0.8054], ["O", 0.6823, 0.271, 0.4478], ["Ba", 0.5076, 0.0222, 0.8985], ["Ba", 0.256, 0.1164, 0.4066], ["O", 0.9984, 0.3909, 0.6668], ["O", 0.8574, 0.9701, 0.8904], ["O", 0.3226, 0.3724, 0.746], ["Al", 0.9569, 0.6722, 0.788], ["O", 0.4573, 0.774, 0.9016], ["Ba", 0.0223, 0.8356, 0.8883], ["O", 0.308, 0.9277, 0.3057], ["O", 0.4236, 0.533, 0.3537], ["Ba", 0.3796, 0.0065, 0.7519], ["Ba", 0.2596, 0.7095, 0.8307], ["O", 0.8218, 0.553, 0.6199], ["O", 0.2762, 0.6893, 0.4714], ["O", 0.0715, 0.1937, 0.8288], ["Ba", 0.3663, 0.6637, 0.6435], ["O", 0.8271, 0.1436, 0.6186], ["Al", 0.5585, 0.5367, 0.3898], ["O", 0.6738, 0.4879, 0.494], ["O", 0.8904, 0.7506, 0.4429], ["O", 0.6602, 0.0065, 0.246], ["Ba", 0.9324, 0.8078, 0.593], ["O", 0.5655, 0.6842, 0.2331], ["Al", 0.1738, 0.4427, 0.546], ["O", 0.8245, 0.884, 0.2606], ["Al", 0.7333, 0.6674, 0.4788], ["O", 0.8536, 0.5267, 0.7489], ["O", 0.0566, 0.642, 0.3198], ["O", 0.3443, 0.4975, 0.5256], ["Al", 0.3713, 0.0628, 0.6351], ["O", 0.3152, 0.8949, 0.5319], ["O", 0.1261, 0.9864, 0.4987], ["O", 0.2457, 0.5917, 0.7331], ["Al", 0.3775, 0.556, 0.7538], ["O", 0.18, 0.85, 0.4233], ["Ba", 0.5949, 0.0706, 0.3265], ["Al", 0.1999, 0.7166, 0.5248], ["O", 0.1046, 0.9321, 0.2316], ["Ba", 0.3328, 0.3264, 0.8472], ["O", 0.0454, 0.3748, 0.4999], ["O", 0.4168, 0.1926, 0.4936], ["O", 0.7842, 0.0822, 0.4356], ["O", 0.2689, 0.9503, 0.866], ["O", 0.8424, 0.3824, 0.297], ["Ba", 0.6801, 0.5848, 0.6978], ["Al", 0.6501, 0.8493, 0.2612], ["O", 0.8664, 0.6419, 0.252], ["Al", 0.9371, 0.8187, 0.2655], ["O", 0.1157, 0.797, 0.76], ["Ba", 0.0731, 0.6581, 0.6798], ["O", 0.6071, 0.5022, 0.879], ["O", 0.0638, 0.5384, 0.2251], ["Al", 0.3254, 0.8251, 0.4292], ["O", 0.0958, 0.3583, 0.2869], ["Al", 0.5635, 0.3268, 0.4628], ["Al", 0.0123, 0.2576, 0.6371], ["Ba", 0.7421, 0.3172, 0.6737], ["O", 0.5806, 0.8778, 0.6058], ["Ba", 0.4484, 0.3738, 0.5707], ["O", 0.2876, 0.0964, 0.5863], ["H", 0.2539, 0.2303, 0.2932], ["H", 0.2914, 0.4441, 0.1848], ["H", 0.1332, 0.9198, 0.1997], ["H", 0.4675, 0.6297, 0.223], ["H", 0.3803, 0.0988, 0.8427], ["H", 0.4337, 0.7144, 0.9296], ["H", 0.8333, 0.9896, 0.9218], ["H", 0.6191, 0.5141, 0.9137]]}, "structure_after_r2scan": {"lattice_angstrom": [[11.0, 0.0, 0.0], [-5.5, 9.526, 0.0], [0.0, 0.0, 27.438]], "sites_fractional": [["Mo", 0.202, 0.6846, 0.061], ["S", 0.8681, 0.3513, 0.0041], ["S", 0.8692, 0.35, 0.1185], ["Mo", 0.3685, 0.0165, 0.0612], ["S", 0.0343, 0.6831, 0.0044], ["S", 0.0361, 0.6845, 0.1186], ["Mo", 0.2024, 0.1835, 0.0604], ["S", 0.8674, 0.8488, 0.0047], ["S", 0.8689, 0.8511, 0.1185], ["Mo", 0.3685, 0.5176, 0.0604], ["S", 0.0351, 0.1837, 0.0037], ["S", 0.0364, 0.1845, 0.1171], ["Mo", 0.5347, 0.8496, 0.0613], ["S", 0.2018, 0.5181, 0.0035], ["S", 0.2013, 0.518, 0.1171], ["Mo", 0.5358, 0.3513, 0.0613], ["S", 0.2022, 0.0162, 0.0036], ["S", 0.2028, 0.0178, 0.1176], ["Mo", 0.7012, 0.6834, 0.062], ["S", 0.3695, 0.3508, 0.0036], ["S", 0.3681, 0.3503, 0.1173], ["Mo", 0.8685, 0.0167, 0.0609], ["S", 0.5367, 0.6845, 0.0042], ["S", 0.5329, 0.6825, 0.118], ["Mo", 0.7028, 0.1842, 0.0612], ["S", 0.3685, 0.8499, 0.0044], ["S", 0.3683, 0.8502, 0.1185], ["Mo", 0.8686, 0.517, 0.0619], ["S", 0.536, 0.1853, 0.0047], ["S", 0.5357, 0.1838, 0.1181], ["Mo", 0.0355, 0.8505, 0.0612], ["S", 0.7027, 0.5181, 0.0049], ["S", 0.7015, 0.5169, 0.1189], ["Mo", 0.035, 0.3512, 0.0606], ["S", 0.7014, 0.0165, 0.0041], ["S", 0.7022, 0.0169, 0.1181], ["Al", 0.6436, 0.0567, 0.5899], ["Ba", 0.5191, 0.7781, 0.5164], ["Al", 0.0478, 0.8184, 0.4696], ["O", 0.862, 0.1456, 0.3374], ["Ba", 0.9462, 0.104, 0.5146], ["Al", 0.2268, 0.7482, 0.3198], ["O", 0.9874, 0.3732, 0.3868], ["O", 0.2889, 0.1741, 0.2964], ["O", 0.1727, 0.5952, 0.571], ["O", 0.2958, 0.8974, 0.6619], ["O", 0.5968, 0.6577, 0.4363], ["O", 0.5179, 0.9257, 0.8127], ["O", 0.023, 0.6863, 0.5116], ["O", 0.4511, 0.1752, 0.8319], ["O", 0.4847, 0.9668, 0.4343], ["O", 0.4803, 0.3614, 0.4112], ["Ba", 0.7047, 0.9376, 0.6904], ["O", 0.5363, 0.6896, 0.7314], ["O", 0.5825, 0.8218, 0.3224], ["Al", 0.952, 0.3306, 0.3247], ["Ba", 0.8791, 0.5357, 0.3951], ["Ba", 0.8522, 0.4238, 0.542], ["O", 0.8067, 0.0071, 0.7872], ["Ba", 0.581, 0.4866, 0.2721], ["Ba", 0.9118, 0.1381, 0.235], ["O", 0.6698, 0.0841, 0.5256], ["Ba", 0.7256, 0.3785, 0.8291], ["O", 0.3027, 0.4717, 0.2187], ["Al", 0.6811, 0.0632, 0.7964], ["O", 0.3987, 0.4472, 0.6508], ["O", 0.8596, 0.8336, 0.678], ["O", 0.5464, 0.1308, 0.616], ["O", 0.6763, 0.1594, 0.7479], ["Ba", 0.0443, 0.3484, 0.7558], ["Al", 0.1913, 0.9899, 0.2899], ["O", 0.9765, 0.5988, 0.8421], ["Al", 0.6406, 0.0983, 0.4624], ["O", 0.3013, 0.6593, 0.2853], ["Al", 0.2921, 0.2984, 0.6868], ["Ba", 0.2355, 0.4554, 0.4341], ["O", 0.6961, 0.5841, 0.3508], ["Al", 0.9447, 0.5438, 0.267], ["Al", 0.9211, 0.1922, 0.4007], ["Al", 0.4177, 0.6801, 0.3344], ["O", 0.0285, 0.9054, 0.3191], ["Al", 0.184, 0.5068, 0.2513], ["O", 0.7777, 0.1666, 0.849], ["O", 0.0542, 0.1631, 0.4199], ["Ba", 0.6304, 0.7445, 0.8327], ["O", 0.3568, 0.1767, 0.6828], ["O", 0.7493, 0.7722, 0.5276], ["Al", 0.8943, 0.0961, 0.8432], ["Ba", 0.0242, 0.9793, 0.7454], ["O", 0.3705, 0.5606, 0.8187], ["Al", 0.2863, 0.0388, 0.5275], ["O", 0.3218, 0.7386, 0.372], ["O", 0.1059, 0.2972, 0.5855], ["O", 0.0976, 0.2113, 0.6822], ["Ba", 0.811, 0.872, 0.3748], ["O", 0.8741, 0.7716, 0.807], ["O", 0.6726, 0.2659, 0.4449], ["Ba", 0.5028, 0.0107, 0.8985], ["Ba", 0.2459, 0.112, 0.4072], ["O", 0.9915, 0.3917, 0.668], ["O", 0.8531, 0.9694, 0.8908], ["O", 0.3196, 0.3749, 0.7465], ["Al", 0.9497, 0.6716, 0.7881], ["O", 0.4581, 0.7651, 0.9097], ["Ba", 0.0049, 0.8214, 0.8896], ["O", 0.3011, 0.9265, 0.3056], ["O", 0.4183, 0.5307, 0.3516], ["Ba", 0.3776, 0.0027, 0.7496], ["Ba", 0.2487, 0.7053, 0.8314], ["O", 0.8142, 0.5491, 0.6194], ["O", 0.2693, 0.6863, 0.4713], ["O", 0.0678, 0.1917, 0.8291], ["Ba", 0.36, 0.6631, 0.6436], ["O", 0.8199, 0.1466, 0.6185], ["Al", 0.5511, 0.5333, 0.3889], ["O", 0.6667, 0.4831, 0.4926], ["O", 0.8814, 0.7483, 0.4431], ["O", 0.6596, 0.0094, 0.246], ["Ba", 0.9283, 0.8048, 0.5913], ["O", 0.5591, 0.689, 0.2298], ["Al", 0.1679, 0.441, 0.5465], ["O", 0.8155, 0.8766, 0.2611], ["Al", 0.7235, 0.6627, 0.4786], ["O", 0.8441, 0.529, 0.7484], ["O", 0.0493, 0.6392, 0.3177], ["O", 0.3384, 0.4949, 0.5263], ["Al", 0.3643, 0.0632, 0.6347], ["O", 0.3065, 0.8919, 0.5318], ["O", 0.1183, 0.983, 0.4984], ["O", 0.2421, 0.5935, 0.7336], ["Al", 0.3737, 0.5587, 0.7546], ["O", 0.1704, 0.8442, 0.4228], ["Ba", 0.5905, 0.0684, 0.3302], ["Al", 0.1922, 0.7135, 0.5245], ["O", 0.0946, 0.923, 0.232], ["Ba", 0.328, 0.3267, 0.8451], ["O", 0.0398, 0.3735, 0.5001], ["O", 0.4092, 0.1891, 0.493], ["O", 0.7749, 0.0777, 0.4347], ["O", 0.2568, 0.9281, 0.878], ["O", 0.8363, 0.3771, 0.2962], ["Ba", 0.6719, 0.5838, 0.6948], ["Al", 0.6435, 0.8495, 0.261], ["O", 0.8568, 0.6351, 0.2507], ["Al", 0.9272, 0.8105, 0.2671], ["O", 0.1125, 0.7951, 0.762], ["Ba", 0.0646, 0.6578, 0.6798], ["O", 0.6037, 0.5018, 0.8779], ["O", 0.0562, 0.5326, 0.2236], ["Al", 0.317, 0.821, 0.4288], ["O", 0.0904, 0.3572, 0.2874], ["Al", 0.5552, 0.3226, 0.4614], ["Al", 0.0056, 0.2593, 0.6378], ["Ba", 0.7345, 0.3155, 0.6741], ["O", 0.575, 0.8798, 0.606], ["Ba", 0.4457, 0.3727, 0.5707], ["O", 0.2794, 0.0948, 0.5861], ["H", 0.2424, 0.2289, 0.2954], ["H", 0.2813, 0.424, 0.1881], ["H", 0.1239, 0.891, 0.2042], ["H", 0.4602, 0.6345, 0.2212], ["H", 0.3674, 0.092, 0.8457], ["H", 0.4239, 0.6695, 0.9194], ["H", 0.8141, 0.9845, 0.92], ["H", 0.6194, 0.5102, 0.9125]]}, "definitions": "The barrier for holes is the channel's valence edge less the insulator's, and that for electrons is the insulator's conduction edge less the channel's. By our own rule, the glass's valence edge passes over one filled level for every 20 anions, which in oxides usually puts it 0.2 to 0.7 eV under the highest, and with nitrogen can put it further. Its conduction edge passes over up to as many empty levels that are spread over fewer than ten atoms.", "notes_on_the_results": {"why_null": "Most of this design's stacks have no gap, so charge can cross their interfaces and pin the line-up. The mean barriers are left null, as are those of each stack with no gap."}, "run_times": ["r²SCAN and HSE06 on the channel in our DFT code, 2 runs (3 to 12 atoms): 8 to 30 s each on 16 vCPUs (AMD EPYC, Intel Xeon).", "melt, quench and vibrations of the glass with PET-MAD, 6 runs (108 atoms): 2,791 to 3,076 s each on 4 vCPUs (AMD EPYC).", "r²SCAN relaxation of the glass in our DFT code, 6 runs (108 atoms): 156 to 1,293 s each on 16 vCPUs (AMD EPYC, Intel Xeon).", "levels of the glass in our DFT code, once with HSE06 and twice with dielectric-dependent PBE0, 6 runs (108 atoms): 213 to 535 s each on 16 vCPUs (AMD EPYC, Intel Xeon).", "melt and quench of the film with PET-MAD, 16 runs (129 atoms): 1,445 to 2,740 s each on 4 vCPUs (AMD EPYC, Intel Xeon).", "relaxation of the sheet on the film with PET-MAD and D3, 16 runs (165 atoms): 342 to 574 s each on 4 vCPUs (AMD EPYC).", "r²SCAN+rVV10 relaxation of the stack in our DFT code, 16 runs (165 atoms): 87 to 425 s each on 16 vCPUs (AMD EPYC, Intel Xeon)."]}